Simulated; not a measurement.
{"formula": "Pb4FeSb6S14", "space_group": "P2_1/c", "property": "relaxed structure and ground state", "method": {"name": "r²SCAN+rVV10", "program": "dft", "spin_orbit_shift_from": {"band gap": "r²SCAN+rVV10+SOC", "formation energy": "r²SCAN+rVV10+SOC"}, "in_general": "The crystal is relaxed with density functional theory in a plane-wave PAW code, using r²SCAN+rVV10, with spin. That is r²SCAN, a meta-GGA functional, with the nonlocal rVV10 term for dispersion forces. DFT starts from a learned potential's guess (PET-MAD or PET-OMat) where that lies near the starting structure, and from the starting structure too where the guess goes far. A few collinear magnetic orders are tried wherever a moment survives, and the relaxation keeps the starting symmetry unless such an order lowers it. All this is at 0 K, for perfectly ordered crystals, without zero-point energy, spin–orbit coupling or a Hubbard U.", "caveats": ["The edges weren't searched for, so the gap with spin–orbit coupling may be narrower."]}, "structure": {"cell": {"a": 4.045, "b": 19.165, "c": 15.622, "beta": 91.82}, "sites": [["Pb", "4e", 0.0343, 0.1389, 0.1778], ["Pb", "4e", 0.0608, 0.2415, 0.4211], ["Fe", "2a", 0, 0, 0], ["Sb", "4e", 0.3751, 0.6598, 0.8722], ["Sb", "4e", 0.3721, 0.5513, 0.1038], ["Sb", "4e", 0.4003, 0.061, 0.8177], ["S", "4e", 0.0135, 0.6039, 0.5808], ["S", "4e", 0.0267, 0.006, 0.2843], ["S", "4e", 0.0487, 0.1033, 0.5015], ["S", "4e", 0.0886, 0.2026, 0.7212], ["S", "4e", 0.4261, 0.7302, 0.451], ["S", "4e", 0.4477, 0.6601, 0.1855], ["S", "4e", 0.4777, 0.5441, 0.4064]], "relaxed_in": "r²SCAN+rVV10", "starting_structure": "a measured one from the Crystallography Open Database", "before_relaxation": {"space_group": "P2_1/c", "cell": {"a": 4.024, "b": 19.074, "c": 15.737, "beta": 91.89}, "sites": [["Pb", "4e", 0.0362, 0.1406, 0.1823], ["Pb", "4e", 0.0585, 0.2398, 0.4253], ["Fe", "2a", 0, 0, 0], ["Sb", "4e", 0.3814, 0.6591, 0.87], ["Sb", "4e", 0.3819, 0.5488, 0.1042], ["Sb", "4e", 0.4109, 0.0633, 0.8198], ["S", "4e", 0.0126, 0.6063, 0.5812], ["S", "4e", 0.031, 0.0038, 0.2859], ["S", "4e", 0.0452, 0.1021, 0.503], ["S", "4e", 0.077, 0.2036, 0.7243], ["S", "4e", 0.4301, 0.7309, 0.4479], ["S", "4e", 0.4492, 0.6591, 0.1826], ["S", "4e", 0.4767, 0.5437, 0.4042]]}}, "values": {"volume_Å3_per_atom": 24.21, "density_g_per_cm3": 5.66, "formation_energy_eV_per_atom": -0.455, "cohesive_energy_eV_per_atom": 3.54, "band_gap_eV": 0.56, "least_direct_gap_eV": 0.86, "formation_energy_with_spin_orbit_eV_per_atom": -0.409, "band_gap_with_spin_orbit_eV": 0.53, "magnetic_order": "antiferromagnetic", "net_spin_moment_μB_per_formula_unit": 0.0, "largest_atomic_spin_moment_μB": 3.35}, "measured": ["Measured at an unlisted temperature: a = 4.024 Å, b = 19.074 Å, c = 15.737 Å and β = 91.89° (Léone et al., Solid State Sciences, 2003; COD 9012800). The relaxed volume is 0.3% larger. In the measured cell, the relaxed fractional coordinates put every atom within 0.08 Å of its measured place."], "notes_on_the_results": {"notes": ["Relaxed Pb₄FeSb₆S₁₄: space group P2_1/c, 50 atoms in the primitive cell, 24.21 Å³ per atom, 5.66 g/cm³", "Neighbours: Pb1 has 8 S at 2.97 to 3.49 Å [1 more S at 4.09 Å]. Pb2 has 7 S at 2.89 to 3.31 Å. Fe has 6 S (2 at 2.36, 2 at 2.60 and 2 at 2.67 Å) [FeS₆ octahedron, uneven bonds, angles 80 to 100°]. Sb1 has 5 S at 2.45 to 3.19 Å [1 more S at 3.72 Å]. Sb2 has 5 S (3 at 2.46 to 2.57 and 2 at 3.07 to 3.08 Å) [1 more S at 3.59 Å]. Sb3 has 6 S at 2.46 to 3.33 Å. S1 has 1 Fe at 2.36 Å, 2 Sb at 2.48 and 2.93 Å and 1 Pb at 2.98 Å. S2 has 4 Sb (2 at 2.57 to 2.64 and 2 at 3.08 to 3.13 Å, the nearest two 99° apart) and 1 Pb at 3.04 Å. S3 has 4 Sb (1 at 2.53 and 3 at 2.87 to 3.19 Å) and 1 Pb at 2.93 Å. S4 has 3 Sb (1 at 2.48, 1 at 2.78 and 1 at 3.33 Å, the nearest two 100° apart) and 2 Pb at 3.12 and 3.31 Å. S5 has 1 Sb at 2.45 Å and 4 Pb at 2.89 to 3.49 Å. S6 has 1 Sb at 2.46 Å and 4 Pb (2 at 2.97, 1 at 3.04 and 1 at 3.06 Å). S7 has 1 Sb at 2.46 Å, 2 Fe at 2.60 and 2.67 Å and 2 Pb at 3.02 Å. The shortest Fe–Sb distance is 3.52 Å, Sb–Sb 3.66 Å and Pb–Fe 3.85 Å.", "DFT ends in this structure both from the starting structure and from a learned potential's guess.", "Formation energy: −0.455 eV per atom, from fcc Pb (space group Fm-3m), ferromagnetic bcc Fe (space group Im-3m), rhombohedral Sb (space group R-3m) and orthorhombic S₈ (space group Fddd).", "Magnetism: undecided, since the lowest states are too close to rank with confidence. One has a net moment of 4.0 μB per formula unit, and the results here are for another, which is antiferromagnetic, with no net moment. Spins are parallel out to 12.14 Å, and opposed in all of the Fe–Fe pairs at 12.36 Å and in all at 12.93 Å. The spins form alternating (010) layers, 9.6 Å apart. The moments within atomic spheres, whose radii are about 0.4 of each atom's shortest bond and so grow with it, are Fe ±3.35, S1 ±0.04, S7 ±0.05 μB.", "This is the lowest state found from seven collinear starts. On the structure relaxed from parallel spins, rougher runs with fewer k-points give the states these energies in meV per Fe, by the share of Fe–Fe pairs that are opposed: this order (none at 4.05 Å and all at 12.36 Å), −1.0; none at 4.05 Å and half at 12.36 Å, −0.8; parallel, 0; all at 4.05 Å and half at 12.36 Å, +15.8. With the full k-points, and relaxed only where that promised a gain, this state lies 0.7 meV per Fe below parallel spins. Relaxing this order promised next to no gain, so its structure is the one to which the parallel start relaxed. The list leaves out further states, from +16.4 up.", "Band gap (r²SCAN+rVV10): 0.56 eV, indirect, from a point near k = (0.28, 0.08, −0.17) to Γ. The least direct gap is 0.86 eV, at Γ. Here k is in the reciprocal axes of the conventional cell.", "Band gap in r²SCAN+rVV10, with spin–orbit coupling: 0.53 eV, against 0.56 eV without it. The edges weren't searched for, so the gap with it may be narrower. That change is small, as is the mean one in the direct gaps, so these bands are taken not to be inverted by it.", "Spin moments in μB with the coupling (and without it, on the same k-mesh), given without their signs, and started from the ground state's own along c: Fe 3.34 (3.35). Orbital moments aren't counted.", "In r²SCAN+rVV10 the coupling raises the formation energy by 0.046 eV per atom, to −0.409."]}, "run_times": {"this_calculation": ["The learned potential PET-OMat, first guess at the structure, which DFT may not use (50 atoms): 16 s on 4 vCPUs (AMD EPYC).", "r²SCAN+rVV10 single point, 15 runs: from 17 s (50 atoms, 10 k-points, light settings) to 4.4 min (50 atoms, 48 k-points, spin-polarised) on 16 vCPUs, summing to 17 min.", "r²SCAN+rVV10 relaxation, 4 runs (50 atoms, spin-polarised): from 51 s (8 k-points, 6 steps) to 6.0 min (16 k-points, 12 steps) on 16 vCPUs, summing to 11 min.", "r²SCAN+rVV10 single point with band energies, 2 runs (50 atoms, 40 k-points, spin-polarised): 2.8 min (bands at 53 k-points) and 7.1 min (bands at 87 k-points) on 16 vCPUs.", "r²SCAN+rVV10+SOC single point with band energies, with its SCF unconverged (50 atoms, 10 k-points, bands at 16 k-points): 84 min on 16 vCPUs (AMD EPYC).", "r²SCAN+rVV10+SOC single point with band energies (50 atoms, 10 k-points, bands at 16 k-points): 28 min on 16 vCPUs (AMD EPYC).", "Together these used 40 vCPU-hours."]}}